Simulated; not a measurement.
{"formula": "AgZn2AlSe4", "space_group": "I-42m", "property": "pair of antisites", "of": {"defect": "Ag and Zn on each other's sites", "charge": 0}, "method": {"name": "r²SCAN supercell, relaxed in a fixed cell", "program": "dft", "known_error": "It wasn't checked against measurement; in our tests larger cells changed it by up to 0.52 eV, and may change it by more where the two atoms aren't neighbours or leave their sites."}, "notes": ["Two nearby atoms of unlike elements, from among Ag, Al and Zn, were exchanged in a supercell of 64 atoms that repeats every 11.6 Å, and all atoms were relaxed in the fixed cell.", "Only the neutral defect was calculated, though in a crystal with a gap a charged one may cost less.", "The remaining notes are on the crystal's structure and ground state.", "r²SCAN puts Cu's and Ag's filled d levels too high, so such a compound's gap is typically 0.6 to 1.1 eV too narrow, and can close."], "values": {"energy_to_exchange_two_nearby_atoms_eV": 0.32}, "structure": {"cell": {"a": 5.813, "c": 11.202}, "sites": [["Ag", "2a", 0, 0, 0], ["Zn", "4d", 0, 0.5, 0.25], ["Al", "2b", 0, 0, 0.5], ["Se", "8i", 0.2328, 0.2328, 0.3714]], "relaxed_in": "r²SCAN", "starting_structure": "a calculated one, made by putting other elements into a structure from the Materials Project or the Crystallography Open Database and relaxing it with the learned potential PET-OMat"}, "ground_state": {"method": "r²SCAN", "program": "dft", "energy_above_hull_meV_per_atom": 10, "magnetic_order": "none"}, "notes_on_the_results": {"notes": ["The cheapest pair is Ag–Zn (4.04 Å), whose exchange takes 0.32 eV.", "The mean distance to the atoms that were nearest to each site goes from 2.63 to 2.49 Å with Zn on Ag's site (4 Se) and from 2.47 to 2.62 Å with Ag on Zn's site (4 Se).", "The crystal's gap in r²SCAN is 1.66 eV, and the swap leaves no level deep in it, and no free electrons or holes. Its filled levels lie up to about 0.2 eV above the valence band.", "A learned potential (PET-OMat) gave DFT its first guesses, and found no other low minimum by pushing the atoms around this pair, leaving aside any in which it goes back. Also relaxed: Al–Zn (4.04 Å), 0.10 eV higher. A further pair was relaxed only with that potential, which puts Ag–Al (4.11 Å) higher, though it can misrank them."]}, "run_times": {"this_property": ["The learned potential PET-OMat, relaxations of a supercell with an antisite pair (64 atoms, 3 defect positions): 42 s on 16 vCPUs (AMD EPYC).", "r²SCAN relaxation in a fixed cell, 3 runs (64 atoms, 9 k-points, 4 steps): 50 to 58 s each on 16 vCPUs (AMD EPYC), summing to 2.8 min.", "r²SCAN single point, 6 runs (64 atoms): from 54 s to 81 s (both of those: 9 k-points, spin-polarised) on 16 vCPUs (AMD EPYC), summing to 7.1 min.", "r²SCAN single point, 2 runs (8 atoms): 8 s (72 k-points) and 9 s (128 k-points) on 4 vCPUs (Intel Xeon).", "Together these used 2.8 vCPU-hours.", "Its runs, timed or not, include those on the perfect crystal."]}}